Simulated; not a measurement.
{"formula": "MnFeGaO4", "space_group": "Imma", "property": "effective masses", "method": {"name": "r²SCAN+U without spin–orbit coupling or phonons, as the bare bands' conductivity masses, averaged over each edge's carriers at 300 K", "program": "The DFT code and BoltzTraP2 26.3.1", "known_error": "We have no test on magnets, whose masses depend strongly on the functional and the U."}, "notes": ["A carrier's mass is the harmonic mean over directions.", "The distance to the next band is the least at one k-point, among the states within 0.1 eV of the edge.", "A density-of-states mass is that of one band with both spins which would hold as many carriers.", "The moments are held in their order, which a real crystal may have lost at 300 K. Another order, even of nearly the same energy, can halve or double a heavy mass.", "These masses can depend strongly on the U, and with the same U two codes differed by a quarter in one of our tests. Real carriers in such a crystal may hop as small polarons, which are left out.", "The remaining notes are on the crystal's structure and ground state.", "In our tests on oxides, the gap in r²SCAN with a U missed measured ones by 0.5 eV on average, and was about as often too wide as too narrow.", "r²SCAN+U can choose the wrong magnetic order, or give one to a crystal that really has none."], "structure": {"cell": {"a": 5.982, "b": 6.015, "c": 8.522}, "sites": [["Mn", "4e", 0, 0.25, 0.6237], ["Fe", "4a", 0, 0, 0], ["Ga", "4c", 0.25, 0.25, 0.25], ["O", "8h", 0, 0.029, 0.2392], ["O", "8i", 0.2278, 0.25, 0.0155]], "relaxed_in": "r²SCAN+U (U = 1.7 eV on Mn and 2.5 eV on Fe)", "starting_structure": "a calculated one from the Materials Project"}, "values": {"electron_mass_mₑ": 2.6, "electron_masses_by_direction_mₑ": {"along b": 1.2, "along c": 6.0, "along a": 6.8}, "electron_density_of_states_mass_mₑ": 1.7, "effective_density_of_conduction_states_at_300_K_per_cm3": 5.4e+19, "conduction_bottom_at": "Γ", "distance_to_the_next_conduction_band_of_its_spin_eV": 0.14, "distance_to_the_conduction_bottom_of_the_other_spin_eV": 1.15, "hole_mass_mₑ": 1.3, "hole_masses_by_direction_mₑ": {"along a": 0.64, "along c": 1.7, "along b": 5.6}, "hole_density_of_states_mass_mₑ": 1.3, "effective_density_of_valence_states_at_300_K_per_cm3": 3.6e+19, "valence_top_at": "Γ", "distance_to_the_next_valence_band_of_its_spin_eV": 0.02, "distance_to_the_valence_top_of_the_other_spin_eV": 0.72}, "ground_state": {"method": "r²SCAN+U", "program": "dft", "energy_above_hull_meV_per_atom": 8, "magnetic_order": "ferrimagnetic"}, "run_times": {"this_property": ["r²SCAN+U single point with band energies, 6 runs (14 atoms, 288 k-points, spin-polarised): from 13 s (bands at 64 k-points) to 44 s (bands at 320 k-points) on 16 vCPUs (AMD EPYC), summing to 2.6 min.", "BoltzTraP2, band interpolation and Boltzmann transport (14 atoms, 6 bands, 625 irreducible k-points): 28 s on 4 vCPUs (Intel Xeon).", "Together these used 43 vCPU-minutes."]}}